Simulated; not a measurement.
{"formula": "Ba3MgPu2O9", "space_group": "P-3m1", "property": "relaxed structure and formation energy", "method": {"name": "r²SCAN+U (U = 1 eV on Pu)", "program": "dft", "known_error": "On 18 oxides and halides of Np and Pu in our tests, each left out of the fit of its elements' energies, it missed measured formation enthalpies by 0.04 eV per atom on average, but, partly against estimated enthalpies, it put some halides 0.05 to 0.27 too low."}, "notes": ["A learned potential took the relaxation's first steps, and DFT finished it. No distortion of lower symmetry was looked for, except any that an order of spins or orbitals brings, so the crystal may be unstable against one.", "The values with spin–orbit coupling rest on a further run, with no atom moved and the spins started along c. All the others leave it out.", "The hull is built from a list of measured and predicted phases of these elements, in the same method. Most of those were relaxed by a learned potential and then loosely by DFT, which in a few left the potential's cell as it was.", "The energies of the metals with a U, and of O₂, F₂ and Cl₂, each have a shift that is fitted to measured formation enthalpies.", "The density takes Pu's mass number as 244.", "A label such as Ba1 counts that element's sites, in the structure's order.", "The formation energy is relative to bcc Ba, hcp Mg, Pu's fitted energy and O₂'s fitted energy.", "Our list of phases has no other structure of this formula, so none was compared.", "The moments on plutonium are the spins alone, without the orbital moment, which opposes the spin and is usually as large or larger. The real moments on plutonium, and their order, may be quite different, or they may vanish.", "Plutonium has no stable isotope, so this crystal is radioactive.", "Its gap is called direct or indirect in the zone of the magnetic cell, which is twice as large as the crystal's primitive cell and folds its bands.", "The formation energy isn't corrected for spin–orbit coupling.", "In our tests on NpO₂ and PuO₂, the gap in r²SCAN+U was 0.9 to 1.4 eV too narrow (against the measured gaps in McCleskey et al., J. Appl. Phys. 113, 013515, 2013).", "r²SCAN+U can choose the wrong magnetic order, or give one to a crystal that really has none."], "caution": "Some of these results are doubtful; see the notes after them.", "values": {"formation_energy_eV_per_atom": -3.16, "energy_above_hull_meV_per_atom": 0, "band_gap_eV": 1.8, "gap_is_direct": false, "least_direct_gap_eV": 1.82, "density_g_per_cm3": 7.69, "volume_Å3_per_atom": 15.37, "magnetic_order": "antiferromagnetic", "kind_of_order_is_decided_in_this_method": true, "net_moment_μB_per_formula_unit": 0.0, "band_gap_with_spin_orbit_eV": 1.77, "dimensions_of_bonding": 3, "is_polar": false, "nearest_neighbours_Å": {"Pu–O": 2.09, "Mg–O": 2.13, "Ba–O": 2.92}, "neighbours": {"Ba1": "12 O (6 at 3.00 and 6 at 3.02 Å) [BaO₁₂ cuboctahedron]", "Ba2": "12 O (3 at 2.92, 6 at 3.00 and 3 at 3.10 Å) [BaO₁₂ cuboctahedron]", "Mg": "6 O at 2.13 Å [MgO₆ octahedron]", "Pu": "6 O (3 at 2.09 and 3 at 2.17 Å) [PuO₆ octahedron]", "O1": "2 Pu at 2.17 Å (180° apart) and 4 Ba (2 at 3.00 and 2 at 3.10 Å)", "O2": "1 Pu at 2.09 Å, 1 Mg at 2.13 Å and 4 Ba (1 at 2.92, 2 at 3.00 and 1 at 3.02 Å)"}, "shortest_distances_of_other_pairs_Å": {"Ba–Pu": 3.53, "Ba–Mg": 3.64}, "lowest_mixture_of_other_formulas": [{"formula": "Ba2MgPuO6", "space_group": "Fm-3m", "share_of_atoms": 0.667, "formation_energy_eV_per_atom": -3.049, "structure_is_by_analogy": true}, {"formula": "BaPuO3", "space_group": "Pnma", "share_of_atoms": 0.333, "formation_energy_eV_per_atom": -3.381, "structure_is_from": "the Materials Project"}], "energy_above_that_mixture_meV_per_atom": 0}, "structure": {"cell": {"a": 5.997, "c": 7.404}, "sites": [["Ba", "1a", 0, 0, 0], ["Ba", "2d", "1/3", "2/3", 0.3478], ["Mg", "1b", 0, 0, 0.5], ["Pu", "2d", "1/3", "2/3", 0.824], ["O", "3e", 0.5, 0, 0], ["O", "6i", 0.1672, 0.8328, 0.6658]], "relaxed_in": "r²SCAN+U (U = 1 eV on Pu)", "before_relaxation": {"source": "a calculated one from the Alexandria database", "space_group": "P-3m1", "cell": {"a": 6.034, "c": 7.456}, "sites": [["Ba", "1a", 0, 0, 0], ["Ba", "2d", "1/3", "2/3", 0.3485], ["Mg", "1b", 0, 0, 0.5], ["Pu", "2d", "1/3", "2/3", 0.8262], ["O", "3e", 0.5, 0, 0], ["O", "6i", 0.1679, 0.8321, 0.6671]]}}, "notes_on_the_results": {"notes": ["Through its 12 O, Ba1 shares faces with 6 Ba, 2 Mg and 6 Pu, and corners with 12 Ba. Through its 12 O, Ba2 shares faces with 6 Ba, 3 Mg and 5 Pu, and corners with 12 Ba. Through its 6 O, Mg shares faces with 8 Ba, and corners with 6 Pu. Through its 6 O, Pu shares faces with 8 Ba, and corners with 3 Mg and 3 Pu (Pu–O–Pu 180°).", "An order of the f orbitals shifts atoms by up to 0.09 Å, which is averaged out in the structure that is given.", "Occupations of the f shells' natural orbitals, out of 1 for each spin, with U = 1 eV on Pu: Pu, majority 0.99 × 3, 0.31 × 3, 0.04 and minority 0.20 × 3, 0.09, 0.08 × 2, 0.00. These 5f orbitals are found without spin–orbit coupling, which would mix them, so the real states are combinations of them.", "The electrons with a U may settle in several states, and this is the lowest that a search found in this cell. The orbitals with a U have less symmetry than the starting structure, and the atoms were free to follow."]}, "run_times": {"relaxation_and_ground_state": ["The learned potential PET-OMat, first guess at the structure, which DFT may not use (15 atoms): 6 s on 4 vCPUs (AMD EPYC).", "r²SCAN+U single point, 12 runs: from 6 s (15 atoms, 36 k-points, light settings) to 2.2 min (30 atoms, 24 k-points, spin-polarised, light settings) on 4 vCPUs, summing to 8.9 min.", "r²SCAN+U single point, 5 runs (spin-polarised): from 21 s (15 atoms, 48 k-points) to 41 s (30 atoms, 18 k-points, light settings) on 16 vCPUs (AMD EPYC), summing to 2.5 min.", "r²SCAN+U search for the lowest filling of the orbitals, 3 runs (spin-polarised, light settings): from 53 s (30 atoms, 9 k-points) to 7.6 min (15 atoms, 18 k-points) on 4 vCPUs, summing to 12 min.", "r²SCAN+U relaxation, 4 runs (spin-polarised): from 42 s (15 atoms, 240 k-points, 2 steps) to 10 min (30 atoms, 144 k-points, 11 steps) on 16 vCPUs, summing to 13 min.", "r²SCAN+U relaxation, 2 runs (15 atoms, 36 k-points, spin-polarised): 77 s (4 steps) and 6.7 min (12 steps) on 4 vCPUs.", "r²SCAN+U single point with band energies, 3 runs (30 atoms, spin-polarised): from 24 s (36 k-points, bands at 6 k-points) to 84 s (144 k-points, bands at 33 k-points) on 16 vCPUs (AMD EPYC), summing to 3.0 min.", "r²SCAN+U+SOC single point with band energies (30 atoms, 36 k-points, bands at 6 k-points): 2.5 min on 16 vCPUs (AMD EPYC).", "Together these used 7.5 vCPU-hours."]}}